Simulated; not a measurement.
{"formula": "CoPt3", "space_group": "R-3m", "property": "electric field gradients and quadrupole couplings", "method": {"name": "r²SCAN", "program": "dft", "known_error": "These runs use the DFT code's usual PAW data, as the ground state did."}, "notes": ["The gradients are for atoms at rest. Vzz is the tensor's principal value of largest size. A coupling is the size of eQVzz/h, for the isotope's tabulated quadrupole moment Q (Stone, IAEA, INDC(NDS)-0833, 2021). A site's number counts its element's sites in the structure's order.", "Spin–orbit coupling is left out, which can move the gradients at and beside Pt. In our tests it moved some heavy elements' by next to nothing, and Bi's in Bi₂Se₃ by over half.", "The gradients are those of the magnetic state, whose order, uneven filling of the orbitals or slight distortion can give a site a gradient or an asymmetry that the structure's symmetry forbids. Where it makes a site's atoms differ, the largest is given. An NQR line leaves out the hyperfine field of that order, which would split it.", "The remaining notes are on the crystal's structure and ground state.", "r²SCAN puts the magnetic metals Cr, Fe and Co too low in energy beside many of their compounds, so one that has been made can seem unstable, most of all where that element is among its competing phases.", "r²SCAN can give a metal moments that are too large, or that the real one lacks, and can choose the wrong order."], "caution": "Some of these results are doubtful; see the notes after them.", "values": {"sites": {"Co": {"Vzz_1e21_V_per_m2": 1.45, "asymmetry": 0.0, "isotope": "59Co", "quadrupole_coupling_size_MHz": 14.7, "highest_NQR_line_MHz": 3.16}, "Pt1": {"Vzz_1e21_V_per_m2": -3.64, "asymmetry": 0.0, "Vzz_axis": "along c"}, "Pt2": {"Vzz_1e21_V_per_m2": 3.47, "asymmetry": 0.0, "Vzz_axis": "along c"}}}, "structure": {"cell": {"a": 2.726, "c": 26.912}, "sites": [["Co", "3a", 0, 0, 0], ["Pt", "3b", 0, 0, 0.5], ["Pt", "6c", 0, 0, 0.2563]], "relaxed_in": "r²SCAN", "starting_structure": "a calculated one from the Alexandria database"}, "ground_state": {"method": "r²SCAN", "program": "dft", "energy_above_hull_meV_per_atom": 54, "magnetic_order": "ferromagnetic"}, "notes_on_the_results": {"notes": ["By Löwdin's projections in the DFT code, Pt1's d orbitals hold 9.00 electrons, and dxy + dx²−y² − (dxz + dyz)/2 − dz² is −0.21, with z along the axis of Vzz; Pt2's d orbitals hold 8.97 electrons, and dxy + dx²−y² − (dxz + dyz)/2 − dz² is −0.08, with z along the axis of Vzz. These counts move charge from anions to cations, so they compare only between sites with like neighbours, and to about 0.03 electron. A positive imbalance makes Vzz more positive, but uneven p orbitals, which aren't counted, often outweigh it.", "The gradient at Pt1 and Pt2 is what is left of large parts that cancel.", "At Co, a coarser mesh of k-points may change the gradient by up to a quarter, or by 0.04 × 10²¹ V/m² where it is small.", "We haven't compared a gradient at Pt1 and Pt2 with measurement, so the known error doesn't cover it.", "The remaining notes are on the crystal's structure and ground state.", "The crystal lies 54 meV per atom above another structure of this formula, a measured one (COD 1524398) in space group Pm-3m."]}, "run_times": {"this_property": ["r²SCAN single point with electric field gradients (4 atoms, 21,296 k-points, spin-polarised): 2.9 min on 16 vCPUs (Intel Xeon).", "r²SCAN single point with electric field gradients on a coarser k-mesh as a check (4 atoms, 6,912 k-points, spin-polarised): 4.8 min on 4 vCPUs (Intel Xeon).", "r²SCAN single point (4 atoms, 3,456 k-points, spin-polarised): 56 s on 4 vCPUs (AMD EPYC).", "Together these used 68 vCPU-minutes."]}}